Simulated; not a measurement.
{"reaction": "SeH(iBu) → SeH + iBu", "what": "Loss of iBu from hydrido(isobutyl)selenium as a radical, in the gas", "ligands": {"iBu": "isobutyl"}, "about": "Each species is calculated as one uncharged molecule in vacuum, in its lowest form found, whatever its form in a real solid, liquid or vapour. Molecules are chosen to fill series, and some have never been made.", "series": ["Loss of iBu from MH(iBu) as a radical, in the gas", "Loss of X from SeHX as a radical, in the gas", "Loss of iBu from Se(iBu)Z as a radical, in the gas"], "method": {"program": "The DFT code, in Gaussian basis sets, with all electrons and scalar relativity (X2C).", "structures": "Shapes, conformers and spins were searched with the learned potential OrbMol-v2. The lowest few of each spin were then relaxed in PBE0-D3(BJ), which also gave the harmonic vibrations. That used x2c-TZVPPall on C and H, and the energies' basis on other atoms.", "energies": "Single points on those structures, each with a search for lower electronic states, in x2c-TZVPPall (quadruple zeta from K on) with added diffuse functions, and with no counterpoise correction. Open shells are unrestricted, and so is a singlet where that lowers it. Each species has the spin that is lowest in ωB97M-V, which is the main method. ωB97M(2) is a double hybrid.", "CCSD(T)": "On restricted Hartree–Fock orbitals, in x2c-TZVPPall, plus MP2's change on going to x2c-QZVPPall with added diffuse functions. Hf to Hg instead have cc-pwCVTZ-PP and cc-pwCVQZ-PP, with core potentials. The valence is correlated, with any shells just under it, and the rest is frozen. It isn't extrapolated to a complete basis.", "thermal_terms": "An ideal gas at 1 bar, of rigid rotors with PBE0-D3(BJ)'s unscaled harmonic vibrations. The entropy of modes under about 100 cm⁻¹ is damped by Grimme's formula. Only one conformer counts, so entropies and free energies of floppy molecules are rough. All the methods share these terms, and the spin–orbit shift.", "charges_and_bond_orders": "Intrinsic charges and spin populations come from the DFT code's own form of intrinsic atomic orbitals, and bond orders are Wiberg–Mayer indices in similar orbitals.", "spin_orbit_coupling": "Only degenerate radicals' first-order lowering is counted, from their PBE0 orbitals, or for a free atom from the DFT code's built-in PBE atom."}, "check_against_measurements": "On 36 measured main-group bond enthalpies (nearly all to H, halogens or alkyls, and none of them to Ga or In), ωB97M-V is off by a mean of 10 kJ/mol (3.1%), and passes the marks that were set beforehand. Its changes between like molecules are 18% off, and 40 of the 40 clear ones have the right sign. The other methods' mean errors are PBE0-D3(BJ) 4.7% on 39, r²SCAN-D4 5.4% on 39, ωB97M(2) 3.3%, CCSD(T) 3.3% on 38. Cases that the two ωB97M functionals were probably fitted to don't count for those.", "check_of_the_search": "Of 139 random reactions that were searched again, with 2.5 times the effort and other random starts, 0 of 263 species and 2 of 32 saddles came out over 4 kJ/mol lower. The largest fall in a barrier was 41 kJ/mol (13%). The reaction enthalpies moved by a mean of 0.1 kJ/mol (0.04%). That leaves out 1 whose repeat hadn't ended.", "products_less_reactants": {"enthalpy_at_298_K_kJ_per_mol": {"ωB97M-V": 259.9, "PBE0-D3(BJ)": 260.5, "r²SCAN-D4": 245.4, "ωB97M(2)": 270.8, "CCSD(T)": 265.7}, "agreement": "The 5 values agree on its sign. They span 25 kJ/mol, or 10% of ωB97M-V's.", "its_parts_kJ_per_mol": {"ωB97M-V electronic energy": 285.9, "spin–orbit shift": -10.6, "PBE0-D3(BJ) zero-point energy": -20.4, "heating to 298 K": 5.0}, "PBE0-D3(BJ)_entropy_at_298_K_J_per_mol_K": 157, "ωB97M-V_Gibbs_energy_at_1_bar_kJ_per_mol": {"298 K": 213, "500 K": 181, "700 K": 148}, "D3(BJ)_dispersion's_part_of_PBE0's_value_kJ_per_mol": 9.6}, "the_broken_bond_in_PBE0-D3(BJ)": {"ligand": "iBu", "distances_Å": {"Se–C": 1.957}, "bond_order": 1.0, "relaxed_force_constant_N_per_m": 242, "ligand's_intrinsic_charge_e": -0.03, "ligand's_Bader_charge_e": -0.03, "electronic_energy_to_part_the_unrelaxed_fragments_kJ_per_mol": 315, "their_relaxation_afterwards_kJ_per_mol": {"the rest": 0, "the ligand": -29}}, "ceilings_on_the_rate": {"method": "A rough ceiling, as no path was searched: the equilibrium constant, times the rate at which the two products would rejoin if every collision of hard spheres 5 Å across did so, and at most kT/h. A barrier to rejoining, a change of spin or the need to line up makes the real rate lower, perhaps by powers of ten. It's the forward rate alone, in the high-pressure limit, so a small molecule at a reactor's pressure can be far slower, and a surface far faster. The rates aren't checked against measurements, and an error of 10 kJ/mol changes one 8-fold at 300 °C. The methods share their entropies, whose error can be tenfold too, and isn't in the spread.", "200 °C": {"log10_of_the_rate_per_s": {"ωB97M-V": -10.6, "PBE0-D3(BJ)": -10.7, "r²SCAN-D4": -9.0, "ωB97M(2)": -11.8, "CCSD(T)": -11.2}, "spread_across_methods_in_powers_of_ten": 2.8, "in_ωB97M-V": {"set_by": "the products' parting", "ΔH_kJ_per_mol": 261, "log10_of_the_prefactor_of_exp(−ΔH/RT)_per_s": 18.2}}, "300 °C": {"log10_of_the_rate_per_s": {"ωB97M-V": -5.6, "PBE0-D3(BJ)": -5.6, "r²SCAN-D4": -4.3, "ωB97M(2)": -6.6, "CCSD(T)": -6.1}, "spread_across_methods_in_powers_of_ten": 2.3, "in_ωB97M-V": {"set_by": "the products' parting", "ΔH_kJ_per_mol": 261, "log10_of_the_prefactor_of_exp(−ΔH/RT)_per_s": 18.2}}, "400 °C": {"log10_of_the_rate_per_s": {"ωB97M-V": -2.1, "PBE0-D3(BJ)": -2.1, "r²SCAN-D4": -0.9, "ωB97M(2)": -2.9, "CCSD(T)": -2.5}, "spread_across_methods_in_powers_of_ten": 2.0, "in_ωB97M-V": {"set_by": "the products' parting", "ΔH_kJ_per_mol": 261, "log10_of_the_prefactor_of_exp(−ΔH/RT)_per_s": 18.2}}}, "species": [{"species": "SeH(iBu)", "name": "hydrido(isobutyl)selenium", "formula": "C4H10Se", "spin": "singlet", "starts_relaxed": {"by the learned potential": 32, "by DFT, until clearly higher": 3}, "in_PBE0-D3(BJ)": {"bonds_to_the_centre": [{"ligand": "H", "count": 1, "distances_Å": {"Se–H": 1.466}, "bond_order": 0.98, "relaxed_force_constant_N_per_m": 344, "ligand's_intrinsic_charge_e": 0.06}, {"ligand": "iBu", "count": 1, "distances_Å": {"Se–C": 1.957}, "bond_order": 1.0, "relaxed_force_constant_N_per_m": 242, "ligand's_intrinsic_charge_e": -0.03}], "angles_degrees": {"C–Se–H": [95]}, "centre's_charge_e": {"intrinsic": -0.04, "Bader": 0.15}, "dipole_moment_D": 1.55, "highest_filled_level_eV": -6.44, "orbital_gap_eV": 6.08, "zero_point_energy_kJ_per_mol": 341.2, "entropy_at_298_K_J_per_mol_K": 361, "strongest_harmonic_infrared_bands_[cm⁻¹,km/mol]": [[3036, 26], [3041, 29], [3112, 48], [3120, 29], [3133, 28]], "atoms_Å": "Se 0.000 0.000 0.000; H 0.201 1.443 -0.170; C -3.819 0.587 -1.875; C -2.794 0.592 -0.747; C -3.362 -0.053 0.506; C -1.525 -0.098 -1.222; H -4.090 -0.438 -2.146; H -4.733 1.101 -1.573; H -3.434 1.080 -2.770; H -2.543 1.633 -0.518; H -4.253 0.478 0.847; H -3.649 -1.090 0.306; H -2.632 -0.054 1.316; H -1.195 0.296 -2.183; H -1.693 -1.171 -1.349"}}, {"species": "SeH", "name": "selenium monohydride", "formula": "HSe", "spin": "doublet", "⟨S²⟩_in_ωB97M-V": 0.753, "starts_relaxed": {"by the learned potential": 8, "by DFT, until clearly higher": 1}, "in_PBE0-D3(BJ)": {"bonds_to_the_centre": [{"ligand": "H", "count": 1, "distances_Å": {"Se–H": 1.468}, "bond_order": 0.99, "relaxed_force_constant_N_per_m": 346, "ligand's_intrinsic_charge_e": 0.09}], "centre's_charge_e": {"intrinsic": -0.09, "Bader": 0.09}, "centre's_intrinsic_spin_population": 1.02, "dipole_moment_D": 0.48, "highest_filled_level_eV": -6.99, "orbital_gap_eV": 2.6, "zero_point_energy_kJ_per_mol": 14.5, "entropy_at_298_K_J_per_mol_K": 205, "strongest_harmonic_infrared_bands_[cm⁻¹,km/mol]": [[2429, 10]], "atoms_Å": "Se 0.000 0.000 0.000; H -0.220 0.365 1.405"}}, {"species": "iBu", "name": "isobutyl radical", "formula": "C4H9", "smiles": "[CH2]C(C)C", "spin": "doublet", "⟨S²⟩_in_ωB97M-V": 0.753}], "run_times": ["search over shapes, conformers and spins, with the learned potential OrbMol-v2, 3 runs (2 to 15 atoms): 12 to 71 s each on 4 vCPUs (AMD EPYC, Intel Xeon).", "PBE0-D3(BJ) relaxations and vibrations, in the DFT code, 3 runs (2 to 15 atoms): 8 to 206 s each on 4 vCPUs (AMD EPYC).", "single points in four functionals, with PBE0's charges and bond orders, in the DFT code, 3 runs (2 to 15 atoms): 10 to 100 s each on 4 vCPUs (AMD EPYC).", "CCSD(T) in a triple-zeta basis, and MP2 in a quadruple-zeta one, in the DFT code (15 atoms): 72 s on 16 vCPUs (AMD EPYC).", "CCSD(T) in a triple-zeta basis, and MP2 in a quadruple-zeta one, in the DFT code (2 atoms): 4 s on 4 vCPUs (AMD EPYC).", "CCSD(T) in a triple-zeta basis, and MP2 in a quadruple-zeta one, in the DFT code (13 atoms): 80 s on 8 vCPUs (AMD EPYC).", "PBE0-D3(BJ) single points of the two unrelaxed fragments, in the DFT code (2 atoms): 4 s on 4 vCPUs (AMD EPYC)."]}